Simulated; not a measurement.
{"formula": "RhPd2Zn3Ga3", "space_group": "P-62m", "property": "relaxed structure and formation energy", "method": {"name": "r²SCAN", "program": "dft", "known_error": "On alloys and other crystals with few anions or none in our tests, it missed measured formation enthalpies by 0.05 eV per atom and volumes by 1.5% on average. Its competing phases and elements may have used any of our builds. Put on one zero, their energies agreed within 0.13 meV per atom in nine of ten, but about one magnetic run in fifty ended in another state."}, "notes": ["A learned potential took the relaxation's first steps, and DFT finished it. No distortion of lower symmetry was looked for, except any that an order of spins or orbitals brings, so the crystal may be unstable against one.", "The hull is built from a list of measured and predicted phases of these elements, in the same method. Most of those were relaxed by a learned potential and then loosely by DFT, which in a few left the potential's cell as it was.", "In our tests the cohesive energies of 22 transition metals missed by 0.4 eV per atom on average, and a compound carries its elements' errors in proportion.", "The states at the Fermi level are averaged over about 0.1 eV.", "Our list of phases has no other structure of this formula, so none was compared."], "values": {"formation_energy_eV_per_atom": -0.417, "energy_above_hull_meV_per_atom": 88, "cohesive_energy_eV_per_atom": 3.37, "band_gap_eV": 0.0, "states_at_fermi_level_per_eV_per_atom": 0.44, "unenhanced_sommerfeld_coefficient_mJ_per_K2_per_mol_of_atoms": 1.03, "density_g_per_cm3": 9.07, "volume_Å3_per_atom": 14.66, "magnetic_order": "none", "dimensions_of_bonding": 3, "is_polar": false, "nearest_neighbours_Å": {"Rh–Ga": 2.53, "Pd–Ga": 2.57, "Pd–Zn": 2.69}, "neighbours": {"Rh": "6 Ga at 2.53 Å, 3 Zn at 2.72 Å and 2 Rh at 2.96 Å", "Pd": "3 Ga at 2.57 Å, 6 Zn at 2.69 Å and 2 Pd at 2.96 Å", "Zn": "4 Pd at 2.69 Å, 1 Rh at 2.72 Å, 6 Ga (2 at 2.82 and 4 at 2.87 Å) and 2 Zn at 2.96 Å", "Ga": "2 Rh at 2.53 Å, 2 Pd at 2.57 Å, 6 Zn (2 at 2.82 and 4 at 2.87 Å) and 2 Ga at 2.96 Å [anticuboctahedron]"}, "lowest_mixture_of_other_formulas": [{"formula": "PdZn3", "space_group": "I4/mmm", "share_of_atoms": 0.444, "formation_energy_eV_per_atom": -0.376, "structure_is_from": "the Materials Project"}, {"formula": "RhGa2", "space_group": "Pnma", "share_of_atoms": 0.333, "formation_energy_eV_per_atom": -0.578, "structure_is_from": "OQMD"}, {"formula": "PdGa", "space_group": "P2_13", "share_of_atoms": 0.222, "formation_energy_eV_per_atom": -0.656, "structure_is_from": "the Materials Project"}], "energy_above_that_mixture_meV_per_atom": 88}, "structure": {"cell": {"a": 7.173, "c": 2.961}, "sites": [["Rh", "1a", 0, 0, 0], ["Pd", "2d", "1/3", "2/3", 0.5], ["Zn", "3f", 0.3792, 0, 0], ["Ga", "3g", 0.7132, 0, 0.5]], "relaxed_in": "r²SCAN", "before_relaxation": {"source": "a calculated one from the Alexandria database", "space_group": "P-62m", "cell": {"a": 7.249, "c": 3.012}, "sites": [["Rh", "1a", 0, 0, 0], ["Pd", "2d", "1/3", "2/3", 0.5], ["Zn", "3f", 0.3805, 0, 0], ["Ga", "3g", 0.7139, 0, 0.5]]}}, "notes_on_the_results": {"notes": ["The formation energy is relative to fcc Rh, fcc Pd (ferromagnetic in r²SCAN, unlike the real metal; the moments lower that metal by about 10 meV per Pd atom), hcp Zn and α-Ga.", "No lower state came from starting with parallel or opposed spins."]}, "run_times": {"relaxation_and_ground_state": ["The learned potential PET-MAD, first guess at the structure, which DFT may not use (9 atoms): 16 s on 4 vCPUs (AMD EPYC).", "r²SCAN single point, 8 runs: from 8 s (9 atoms, 300 k-points, light settings) to 32 s (18 atoms, 150 k-points, spin-polarised, light settings) on 4 vCPUs, summing to 2.4 min.", "r²SCAN single point, 2 runs (18 atoms, 216 k-points, spin-polarised, light settings): 23 to 29 s each on 16 vCPUs.", "r²SCAN relaxation (9 atoms, 325 k-points, 7 steps): 19 s on 4 vCPUs (AMD EPYC).", "r²SCAN single point with band energies (9 atoms, 468 k-points, bands at 156 k-points): 58 s on 4 vCPUs (Intel Xeon).", "Together these used 30 vCPU-minutes."]}}